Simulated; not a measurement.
{"formula": "IrCuGa2", "space_group": "Cmme", "property": "Mössbauer parameters", "of": {"nucleus": "193Ir"}, "method": {"name": "r²SCAN", "program": "dft", "known_error": "These runs use's own PAW data, which differ from the ground state's."}, "notes": ["Spin–orbit coupling is left out, which can move the gradients at and beside Ir. In our tests it moved some heavy elements' by next to nothing, and Bi's in Bi₂Se₃ by over half."], "structure": {"cell": {"a": 5.078, "b": 8.148, "c": 5.248}, "sites": [["Ir", "4g", 0, 0.25, 0.314], ["Cu", "4a", 0.25, 0, 0], ["Ga", "4b", 0.25, 0, 0.5], ["Ga", "4g", 0, 0.25, 0.8292]], "relaxed_in": "r²SCAN", "starting_structure": "a calculated one, made by putting other elements into a structure from the Materials Project or the Crystallography Open Database and relaxing it with the learned potential PET-OMat"}, "values": {"sites": {"Ir": {"isomer_shift_mm_per_s": -1.05, "quadrupole_splitting_mm_per_s": -1.19, "Vzz_1e21_V_per_m2": -7.69, "asymmetry": 0.06, "Vzz_axis": "along b"}}}, "ground_state": {"method": "r²SCAN", "program": "dft", "energy_above_hull_meV_per_atom": 12, "magnetic_order": "none"}, "notes_on_the_results": {"notes": ["The parameters are for atoms at rest. Velocities are for the γ ray of 73 keV. The splitting has the sign of eQVzz, for the ground level's tabulated quadrupole moment Q of +751 mb (Stone, IAEA, INDC(NDS)-0833, 2021).", "By Löwdin's projections in the DFT code, Ir's d orbitals hold 8.17 electrons, and dxy + dx²−y² − (dxz + dyz)/2 − dz² is +0.08, with z along the axis of Vzz. These counts move charge from anions to cations, so they compare only between sites with like neighbours, and to about 0.03 electron. A positive imbalance makes Vzz more positive, but uneven p orbitals, which aren't counted, often outweigh it.", "The isomer shift is against Ir metal, from the density at the nucleus by a straight line that is fitted to the measured shifts of 7 sites. So few sites make the known error itself unsure, and five of them are complex ions, which we calculated in salts of our own choice."]}, "run_times": {"this_property": ["r²SCAN single point with electric field gradients (8 atoms, 3,600 k-points): 62 s on 4 vCPUs (Intel Xeon).", "r²SCAN single point with electric field gradients on a coarser k-mesh as a check (8 atoms, 1,728 k-points): 32 s on 4 vCPUs (Intel Xeon).", "r²SCAN single point (8 atoms, 864 k-points): 34 s on 4 vCPUs (AMD EPYC).", "Together these used 8.5 vCPU-minutes."]}}